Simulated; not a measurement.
{"material": "amorphous Si₈₈Zr₁₂ oxynitride with 80% N", "family": "silicate glasses and oxynitrides", "design": {"base": "Si", "second": "Zr", "second_percent": 12, "third": null, "third_percent": 0, "fourth": null, "fourth_percent": 0, "nitrogen": 80}, "nominal_atomic_percent": {"N": 47.06, "O": 11.76, "Si": 36.24, "Zr": 4.94}, "method": "One cell of this glass, which learned potentials quenched from the melt and DFT then relaxed. One cell's values scatter about the glass's. Springs kept the hot anions from pairing. So fast a quench leaves more disorder than a real glass has, and the composition may really crystallise or unmix. VASP then calculated the cells in r²SCAN+rVV10 at one k-point, without spin. A cell counts as relaxed if no force is over 0.15 eV/Å. A learned potential proposes how the ions follow a strain or a field, and directions in which it slides are pinned. That can leave one cell's modulus a fifth too high. The moduli are Voigt's averages, an upper bound. Neighbours are counted within 1.32 times the cation's usual distance to its three nearest anions, and their means are over the cations. The mean bond length averages each kind of bond's median. The formation energy is from the elements' crystals and molecules, whose runs had their own cutoff and k-meshes, with no correction. The electrons' responses are plain r²SCAN's. The spectrum is of independent electrons on a finer mesh, with the empty bands raised by HSE06's shift. Tauc's line is fitted where α is 30,000 to 200,000 per cm, and no gap is given where it ends well below the cells' lowest transitions. The index is at 633 nm, from ε∞ in a finite field, with that spectrum's dispersion.", "check_against_measurements": {"summary": "Against measurements on dense films and bulk glasses of oxides and oxynitrides, this method's mean error, and its root-mean-square error in a change, were: density 1% low and 5% (45 cases); Young's modulus 18% low and 21% (29 cases); index 1% high and 3% (34 cases); dielectric constant κ 3% low and 37% (76 cases); Tauc gap 13% low and 23% (31 cases, and 1 with no value). Over amorphous materials of all sorts, they were 1% high and 2% for 50 bond lengths, and 1% high and 13% for 53 coordination numbers. No formation energy or thermal conductivity was compared.", "properties": {"density": {"bar": "met", "least_change_taken_as_resolved": "12%"}, "Young's modulus": {"bar": "missed, with an error in a change of 21% (23% among films), against a bar of 11% and 64% for predicting no change", "least_change_taken_as_resolved": "26%"}, "refractive index": {"bar": "missed, with an error in a change of 4.1% among films, against a bar of 3.5% and 19% for predicting no change", "least_change_taken_as_resolved": "7%"}, "dielectric constant κ": {"bar": "missed, with an error in a change of 37% (45% among films), against a bar of 15% and 90% for predicting no change", "least_change_taken_as_resolved": "45%"}, "Tauc gap": {"bar": "missed, with an error in a change of 23%, against a bar of 9% and 39% for predicting no change", "least_change_taken_as_resolved": "26%"}, "mean bond length": {"bar": "missed, with an error in a change of 2.7% among films, against a bar of 2% and 22% for predicting no change", "least_change_taken_as_resolved": "4%"}, "mean coordination number": {"bar": "missed, with an error in a change of 13% (15% among films), against a bar of 10% and 69% for predicting no change", "least_change_taken_as_resolved": "17%"}}}, "atoms_in_the_cell": {"N": 48, "O": 12, "Si": 37, "Zr": 5}, "density_g_per_cm3": 3.39, "youngs_modulus_gpa": 230.97, "mean_coordination": 4.357, "mean_bond_length_angstrom": 1.827, "formation_energy_ev_per_atom": -1.497, "bulk_modulus_gpa": 156.835, "shear_modulus_gpa": 92.053, "failures": [], "structure_from_the_learned_potential": {"cubic_cell_side_angstrom": 10.495, "positions_angstrom": {"N": [[0.052, 9.197, 5.437], [2.264, 5.982, 6.839], [10.428, 1.336, 9.343], [9.401, 6.573, 3.401], [10.448, 4.845, 5.457], [4.373, 0.9, 10.349], [2.18, 8.778, 0.629], [4.305, 6.414, 4.446], [5.257, 3.689, 4.61], [7.099, 1.235, 4.172], [3.629, 0.229, 2.625], [3.424, 5.876, 1.42], [4.979, 10.242, 7.484], [6.087, 5.74, 10.369], [0.943, 1.064, 1.52], [8.67, 2.87, 7.846], [4.39, 4.883, 8.309], [8.327, 2.406, 0.123], [0.197, 3.669, 0.26], [6.233, 3.083, 9.28], [3.019, 8.984, 4.876], [3.555, 2.181, 8.061], [5.398, 9.478, 4.421], [7.699, 9.979, 6.29], [4.299, 3.695, 0.324], [7.543, 7.576, 1.662], [8.313, 7.308, 9.663], [6.099, 1.566, 1.45], [7.355, 0.485, 8.978], [0.655, 3.648, 7.719], [7.127, 5.487, 7.842], [3.883, 1.396, 5.242], [1.604, 6.8, 4.367], [0.055, 7.214, 0.786], [2.153, 10.198, 8.838], [2.798, 2.774, 2.951], [3.682, 7.748, 8.72], [2.241, 5.024, 9.445], [8.627, 5.175, 1.068], [2.289, 2.452, 10.107], [10.046, 9.237, 9.529], [8.752, 2.642, 2.468], [8.696, 7.334, 6.804], [6.132, 1.813, 6.706], [0.762, 5.217, 2.46], [8.065, 8.77, 4.204], [0.271, 0.784, 7.019], [2.624, 4.151, 5.253]], "O": [[5.683, 9.41, 0.986], [5.697, 4.962, 2.378], [5.052, 7.705, 6.483], [9.755, 1.496, 4.761], [0.959, 8.844, 2.959], [10.06, 5.72, 8.854], [1.515, 0.658, 4.226], [6.406, 8.28, 8.508], [6.89, 6.262, 4.192], [8.447, 10.47, 1.355], [1.207, 7.549, 8.868], [7.886, 3.398, 5.115]], "Si": [[9.089, 3.578, 1.018], [3.062, 1.095, 9.319], [4.532, 8.078, 4.998], [0.439, 10.401, 8.571], [0.302, 0.418, 5.353], [4.481, 1.34, 6.9], [9.863, 6.072, 1.825], [5.987, 4.775, 8.886], [2.363, 8.579, 9.463], [2.873, 5.886, 5.216], [7.558, 6.373, 0.481], [0.632, 4.553, 9.246], [6.414, 2.53, 5.2], [3.617, 2.987, 4.472], [10.222, 2.183, 7.86], [3.141, 6.093, 8.315], [6.71, 0.287, 7.423], [4.911, 5.192, 0.984], [10.155, 7.429, 9.565], [7.678, 2.178, 9.072], [7.592, 7.129, 8.062], [4.906, 8.57, 7.846], [5.588, 5.314, 3.955], [8.834, 8.689, 5.806], [3.395, 3.652, 9.154], [5.348, 2.338, 0.077], [7.009, 10.042, 4.667], [3.922, 10.394, 4.295], [2.148, 1.196, 2.746], [4.868, 0.259, 1.361], [7.863, 7.332, 3.318], [0.758, 2.019, 0.114], [1.367, 8.512, 4.533], [0.231, 5.751, 4.065], [1.358, 4.503, 6.389], [7.81, 1.51, 1.472], [8.53, 2.227, 4.07]], "Zr": [[0.25, 9.551, 1.107], [2.295, 4.054, 1.365], [8.877, 4.771, 6.921], [2.005, 7.181, 1.934], [7.417, 9.261, 10.481]]}}, "structure_relaxed_by_dft": {"cubic_cell_side_angstrom": 10.494, "positions_angstrom": {"N": [[0.049, 9.202, 5.425], [2.268, 5.977, 6.834], [10.427, 1.334, 9.343], [9.398, 6.568, 3.405], [10.44, 4.846, 5.465], [4.367, 0.907, 10.36], [2.193, 8.774, 0.642], [4.309, 6.412, 4.435], [5.253, 3.689, 4.615], [7.11, 1.244, 4.175], [3.635, 0.233, 2.622], [3.404, 5.856, 1.436], [4.982, 10.243, 7.489], [6.074, 5.746, 10.369], [0.952, 1.06, 1.515], [8.669, 2.874, 7.85], [4.388, 4.885, 8.311], [8.329, 2.409, 0.128], [0.199, 3.669, 0.258], [6.233, 3.085, 9.292], [3.022, 8.981, 4.857], [3.56, 2.183, 8.059], [5.403, 9.479, 4.423], [7.704, 9.986, 6.282], [4.291, 3.699, 0.332], [7.552, 7.575, 1.664], [8.307, 7.301, 9.664], [6.104, 1.552, 1.451], [7.356, 0.484, 8.98], [0.656, 3.644, 7.721], [7.129, 5.483, 7.838], [3.883, 1.395, 5.237], [1.604, 6.803, 4.36], [0.063, 7.216, 0.791], [2.148, 10.194, 8.848], [2.802, 2.776, 2.948], [3.689, 7.746, 8.73], [2.238, 5.025, 9.435], [8.626, 5.174, 1.059], [2.287, 2.457, 10.092], [10.03, 9.228, 9.53], [8.765, 2.641, 2.473], [8.694, 7.335, 6.799], [6.133, 1.81, 6.701], [0.748, 5.206, 2.464], [8.066, 8.769, 4.204], [0.279, 0.779, 7.019], [2.613, 4.147, 5.244]], "O": [[5.688, 9.393, 0.974], [5.7, 4.967, 2.377], [5.032, 7.705, 6.479], [9.762, 1.519, 4.781], [0.958, 8.865, 2.953], [10.06, 5.726, 8.867], [1.516, 0.667, 4.222], [6.417, 8.286, 8.494], [6.893, 6.261, 4.2], [8.458, 10.469, 1.346], [1.211, 7.551, 8.872], [7.887, 3.417, 5.12]], "Si": [[9.092, 3.579, 1.023], [3.065, 1.093, 9.315], [4.535, 8.076, 4.986], [0.431, 10.39, 8.576], [0.308, 0.423, 5.354], [4.481, 1.338, 6.896], [9.857, 6.075, 1.824], [5.982, 4.775, 8.885], [2.368, 8.576, 9.471], [2.874, 5.887, 5.21], [7.547, 6.37, 0.483], [0.628, 4.554, 9.246], [6.409, 2.53, 5.197], [3.611, 2.985, 4.474], [10.219, 2.178, 7.86], [3.133, 6.097, 8.314], [6.716, 0.283, 7.423], [4.9, 5.198, 0.988], [10.154, 7.422, 9.572], [7.676, 2.179, 9.076], [7.6, 7.123, 8.061], [4.904, 8.571, 7.847], [5.59, 5.312, 3.957], [8.838, 8.694, 5.807], [3.392, 3.655, 9.152], [5.345, 2.347, 0.095], [7.016, 10.044, 4.661], [3.923, 10.392, 4.289], [2.155, 1.196, 2.738], [4.872, 0.244, 1.356], [7.867, 7.329, 3.321], [0.761, 2.021, 0.11], [1.367, 8.514, 4.53], [0.228, 5.746, 4.065], [1.354, 4.502, 6.394], [7.816, 1.508, 1.477], [8.537, 2.235, 4.074]], "Zr": [[0.259, 9.558, 1.117], [2.292, 4.04, 1.369], [8.848, 4.74, 6.889], [1.998, 7.184, 1.944], [7.435, 9.257, 10.462]]}}, "run_times": ["melt and quench on the learned potential PET-MAD-S 1.6 (with VASP's single points, to correct its pressure), 6 runs (102 atoms): 6,476 to 6,923 s each on 4 vCPUs (AMD EPYC).", "r²SCAN+rVV10 relaxation in VASP, 6 runs (102 atoms): 184 to 371 s each on 16 vCPUs (AMD EPYC, Intel Xeon).", "r²SCAN response to a field in VASP, 4 runs (102 atoms): 1,332 to 1,871 s each on 16 vCPUs (AMD EPYC, Intel Xeon).", "r²SCAN+rVV10 force constants in VASP, 4 runs (102 atoms): 438 to 684 s each on 16 vCPUs (AMD EPYC, Intel Xeon).", "r²SCAN+rVV10 elastic constants in VASP, 6 runs (102 atoms): 799 to 942 s each on 16 vCPUs (AMD EPYC).", "HSE06 levels in VASP, 4 runs (102 atoms): 92 to 187 s each on 16 vCPUs (AMD EPYC, Intel Xeon).", "r²SCAN optical spectrum in VASP, 4 runs (102 atoms): 299 to 755 s each on 16 vCPUs (AMD EPYC)."]}